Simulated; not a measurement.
{"formula": "Tl2SnVBr6", "space_group": "P2_1/c", "property": "electric field gradients and quadrupole couplings", "method": {"name": "r²SCAN+U+rVV10 (U = 1 eV on V)", "program": "dft", "known_error": "In our tests on 74 crystals, none a known magnet or with a U, 83 quadrupole couplings lay typically 10% from the measured ones, but small ones can be far off, and in four salts with nearly degenerate d orbitals Fe's Mössbauer splittings were mostly 1.6 to 3 times too large."}, "notes": ["The gradients are for atoms at rest. Vzz is the tensor's principal value of largest size. A coupling is the size of eQVzz/h, for the isotope's tabulated quadrupole moment Q (Stone, IAEA, INDC(NDS)-0833, 2021). A site's number counts its element's sites in the structure's order.", "Spin–orbit coupling is left out, which can move the gradients at and beside Tl and Sn. In our tests it moved some heavy elements' by next to nothing, and Bi's in Bi₂Se₃ by over half.", "We haven't compared a gradient at Tl with measurement, so the known error doesn't cover it.", "The gradients are those of the magnetic state, whose order, uneven filling of the orbitals or slight distortion can give a site a gradient or an asymmetry that the structure's symmetry forbids. Where it makes a site's atoms differ, the largest is given. An NQR line leaves out the hyperfine field of that order, which would split it.", "The remaining notes are on the crystal's structure and ground state.", "In our tests on five chlorides and bromides, the gap in r²SCAN with a U was up to 1.5 eV too narrow.", "r²SCAN+U+rVV10 can choose the wrong magnetic order, or give one to a crystal that really has none."], "caution": "Some of these results are doubtful; see the notes after them.", "values": {"sites": {"Tl": {"Vzz_1e21_V_per_m2": -3.99, "asymmetry": 0.07}, "Sn": {"Vzz_1e21_V_per_m2": -1.32, "asymmetry": 0.69}, "V": {"Vzz_1e21_V_per_m2": 0.175, "asymmetry": 0.83, "isotope": "51V", "quadrupole_coupling_size_MHz": 0.22, "highest_NQR_line_MHz": 0.044}, "Br1": {"Vzz_1e21_V_per_m2": 17.2, "asymmetry": 0.49, "Vzz_axis": "at 16° to its shortest bond (to V)", "isotope": "79Br", "quadrupole_coupling_size_MHz": 129, "highest_NQR_line_MHz": 66.8}, "Br2": {"Vzz_1e21_V_per_m2": 17.5, "asymmetry": 0.14, "Vzz_axis": "at 23° to its shortest bond (to V)", "isotope": "79Br", "quadrupole_coupling_size_MHz": 131, "highest_NQR_line_MHz": 65.7}, "Br3": {"Vzz_1e21_V_per_m2": 17.8, "asymmetry": 0.08, "Vzz_axis": "at 13° to its shortest bond (to V)", "isotope": "79Br", "quadrupole_coupling_size_MHz": 133, "highest_NQR_line_MHz": 66.7}}}, "structure": {"cell": {"a": 7.225, "b": 7.912, "c": 13.037, "beta": 124.07}, "sites": [["Tl", "4e", 0.2897, 0.0902, 0.7519], ["Sn", "2a", 0, 0, 0], ["V", "2d", 0.5, 0, 0.5], ["Br", "4e", 0.163, 0.0143, 0.2634], ["Br", "4e", 0.235, 0.6736, 0.0436], ["Br", "4e", 0.3795, 0.206, 0.0453]], "relaxed_in": "r²SCAN+U+rVV10 (U = 1 eV on V)", "starting_structure": "a calculated one from the Alexandria database"}, "ground_state": {"method": "r²SCAN+U+rVV10", "program": "dft", "energy_above_hull_meV_per_atom": 41, "magnetic_order": "antiferromagnetic", "kind_of_order_is_decided_in_this_method": false}, "notes_on_the_results": {"notes": ["By Löwdin's projections, Br1's p orbital along the axis of Vzz holds 1.71 electrons, and the two across it 1.85 each on average; Br2's p orbital along the axis of Vzz holds 1.71 electrons, and the two across it 1.85 each on average; Br3's p orbital along the axis of Vzz holds 1.71 electrons, and the two across it 1.85 each on average. These counts move charge from anions to cations, so they compare only between sites with like neighbours, and to about 0.03 electron. In our tests an imbalance of under 0.2 electron followed the gradient poorly.", "Where the asymmetry is near 1, Vzz's sign and axis say little.", "The remaining notes are on the crystal's structure and ground state.", "The magnetic order is undecided, since the lowest states are too close to rank with confidence. The spins lie 7.2 Å or more apart and hardly couple, so they would be paramagnetic at all but the lowest temperatures."]}, "run_times": {"this_property": ["r²SCAN+U+rVV10 single point with electric field gradients (20 atoms, 72 k-points, spin-polarised): 3.7 min on 16 vCPUs (Intel Xeon).", "r²SCAN+U+rVV10 single point (20 atoms, 72 k-points, spin-polarised): 1.8 min on 16 vCPUs (Intel Xeon).", "Together these used 87 vCPU-minutes."]}}